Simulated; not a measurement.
{"formula": "VBO4", "space_group": "P-1", "property": "band gap", "method": {"name": "HSE06, without phonons or spin–orbit coupling, but for the values that name the coupling", "program": "dft"}, "notes": ["Coordinates of k are in the reciprocal axes of the conventional cell."], "structure": {"cell": {"a": 7.872, "b": 7.894, "c": 8.219, "alpha": 106.56, "beta": 116.89, "gamma": 93.32}, "sites": [["V", "2i", -0.0034, 0.3497, 0.2343], ["V", "2i", 0.3087, 0.1876, 0.9009], ["V", "2i", 0.4314, 0.7805, 0.5337], ["B", "2i", 0.0041, 0.7424, 0.4332], ["B", "2i", 0.3165, 0.9262, 0.1031], ["B", "2i", 0.3927, 0.4595, 0.2462], ["O", "2i", -0.0088, 0.2354, 0.3808], ["O", "2i", 0.0614, 0.4512, 0.6879], ["O", "2i", 0.1317, 0.1604, 0.6702], ["O", "2i", 0.1594, 0.7671, 0.0117], ["O", "2i", 0.2003, 0.8115, 0.4696], ["O", "2i", 0.2238, 0.4027, 0.2663], ["O", "2i", 0.2391, 0.0522, 0.9975], ["O", "2i", 0.344, 0.4076, 0.0447], ["O", "2i", 0.387, 0.0221, 0.3112], ["O", "2i", 0.4676, 0.6535, 0.3469], ["O", "2i", 0.4587, 0.6436, 0.6649], ["O", "2i", 0.4808, 0.867, 0.0823]], "relaxed_in": "r²SCAN", "starting_structure": "a calculated one from the Alexandria database"}, "values": {"band_gap_eV": 4.18, "gap_type": "indirect", "valence_top_at": "Γ", "conduction_bottom_at": "zone-boundary point k = (0, 0.5, −0.5)", "least_direct_gap_eV": 4.23, "least_direct_gap_at": "zone-boundary point k = (0, 0.5, −0.5)", "band_gap_with_spin_orbit_eV": 4.18}, "ground_state": {"method": "r²SCAN", "program": "dft", "energy_above_hull_meV_per_atom": 47, "band_gap_eV": 2.97, "magnetic_order": "none"}, "notes_on_the_results": {"notes": ["Spin–orbit coupling doesn't change the gap in r²SCAN on this structure, and so is taken not to change HSE06's.", "The remaining notes are on the crystal's structure and ground state.", "Another structure of this formula, one from the Materials Project in space group I-4, lies 30 meV per atom below the crystal."], "on_the_method": {"known_error": "In our tests on 35 oxides of early transition metals to which it gave over 4 eV, HSE06's gap was always wider than the measured one, mostly an edge of absorption, by 1.0 eV on average."}}, "run_times": {"this_property": ["HSE06 single point with band energies (36 atoms, 3×3×3 k-mesh, bands at 7 k-points): 43 s on 32 vCPUs (Intel Xeon).", "r²SCAN+SOC single point with band energies (36 atoms, 3×3×3 k-mesh, with a search for the band edges over many further k-points): 45 s on 16 vCPUs (Intel Xeon).", "Together these used 35 vCPU-minutes.", "Of these, the runs added for a study of the band edges with spin–orbit coupling (methods run: r²SCAN+SOC) used 12 vCPU-minutes.", "A calculation may also rest on runs that weren't added for it."]}}